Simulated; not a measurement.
{"formula": "Hf8Pd3Cu", "space_group": "P4/mmm", "property": "electric field gradients and quadrupole couplings", "method": {"name": "r²SCAN", "program": "our DFT code", "known_error": "In our tests on 74 crystals, 83 quadrupole couplings of various elements lay typically 10% from the measured ones, and within 25% four times in five, though small ones can be far off."}, "notes": ["The gradients are for atoms at rest. Vzz is the tensor's principal value of largest size. A coupling is the size of eQVzz/h, for the isotope's tabulated quadrupole moment Q (Stone, IAEA, INDC(NDS)-0833, 2021). A site's number counts its element's sites in the structure's order.", "Spin–orbit coupling is left out, which can move the gradients at and beside Hf. In our tests it moved some heavy elements' by next to nothing, and Bi's in Bi₂Se₃ by over half."], "caution": "Some of these results are doubtful; see the notes after them.", "values": {"sites": {"Hf1": {"Vzz_1e21_V_per_m2": 7.05, "asymmetry": 0.0, "isotope": "177Hf", "quadrupole_coupling_size_MHz": 575, "highest_NQR_line_MHz": 123}, "Hf2": {"Vzz_1e21_V_per_m2": 2.33, "asymmetry": 0.0, "isotope": "177Hf", "quadrupole_coupling_size_MHz": 190, "highest_NQR_line_MHz": 40.7}, "Hf3": {"Vzz_1e21_V_per_m2": 6.58, "asymmetry": 0.0, "isotope": "177Hf", "quadrupole_coupling_size_MHz": 536, "highest_NQR_line_MHz": 115}, "Hf4": {"Vzz_1e21_V_per_m2": 4.86, "asymmetry": 0.0, "isotope": "177Hf", "quadrupole_coupling_size_MHz": 396, "highest_NQR_line_MHz": 84.8}, "Pd1": {"Vzz_1e21_V_per_m2": -5.87, "asymmetry": 0.0, "isotope": "105Pd", "quadrupole_coupling_size_MHz": 93.6, "highest_NQR_line_MHz": 28.1}, "Pd2": {"Vzz_1e21_V_per_m2": -6.11, "asymmetry": 0.0, "isotope": "105Pd", "quadrupole_coupling_size_MHz": 97.5, "highest_NQR_line_MHz": 29.3}, "Cu": {"Vzz_1e21_V_per_m2": -4.95, "asymmetry": 0.0, "Vzz_axis": "along c", "isotope": "63Cu", "quadrupole_coupling_size_MHz": 26.3, "highest_NQR_line_MHz": 13.2}}}, "structure": {"cell": {"a": 3.238, "c": 21.878}, "sites": [["Hf", "2g", 0, 0, 0.1716], ["Hf", "2g", 0, 0, 0.3302], ["Hf", "2h", 0.5, 0.5, 0.0794], ["Hf", "2h", 0.5, 0.5, 0.4227], ["Pd", "1a", 0, 0, 0], ["Pd", "2h", 0.5, 0.5, 0.2511], ["Cu", "1b", 0, 0, 0.5]], "relaxed_in": "r²SCAN", "starting_structure": "a guess, made by putting other elements into another crystal's structure, and relaxing or resizing it with learned potentials"}, "ground_state": {"method": "r²SCAN", "program": "our DFT code", "energy_above_hull_meV_per_atom": 4, "magnetic_order": "none"}, "notes_on_the_results": {"notes": ["By Löwdin's projections, Cu's d orbitals hold 9.66 electrons, and dxy + dx²−y² − (dxz + dyz)/2 − dz² is −0.03, with z along the axis of Vzz. These counts move charge from anions to cations, so they compare only between sites with like neighbours, and to about 0.03 electron. A positive imbalance makes Vzz more positive, but uneven p orbitals, which aren't counted, often outweigh it.", "The gradient at Pd1 and Pd2 is what is left of large parts that cancel. In our repeats of gradients over 0.3 × 10²¹ V/m² that passed our other checks, our DFT code's and VASP's sizes differed by over a quarter at 3 of 36 sites of Pd and 12 of 55 of Pt.", "At Hf1, Hf2, Hf3, Hf4, Pd1 and Pd2, a coarser mesh of k-points may change the gradient by up to a quarter, or by 0.04 × 10²¹ V/m² where it is small."]}, "run_times": {"this_property": ["Our DFT code, r²SCAN single point with electric field gradients (12 atoms, 784 k-points): 27 s on 16 vCPUs (Intel Xeon).", "Our DFT code, r²SCAN single point with electric field gradients (12 atoms, 484 k-points): 79 s on 4 vCPUs (Intel Xeon).", "Our DFT code, r²SCAN single point (12 atoms, 484 k-points): 2.0 min on 4 vCPUs (Intel Xeon).", "Together these used 20 vCPU-minutes."]}}